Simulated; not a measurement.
{"formula": "CaCoOsO6", "space_group": "P312", "property": "orbital make-up of the electronic states", "method": {"name": "r²SCAN+U (U = 2.3 eV on Co), with Löwdin's projections of the states", "program": "our DFT code", "known_error": "In our tests on eleven compounds of Cr to Ni, VASP's U, which acts on other orbitals than our DFT code's, gave the d states 1 to 9 points more of the valence edge, in one made the lowest empty state another band's, and moved the d states' centre up by up to 0.4 eV and the anion's p down by up to 0.6 in the five where those were compared, while another choice of orbitals often changes a share by 10 to 60% of itself."}, "notes": ["Our DFT code projects the states on free atoms' orbitals, made orthogonal by Löwdin's method, and our own script averages over energy, so counts and shares are approximate.", "A shell's centre is the mean energy of the middle 80% of its filled states, over all its element's atoms, and its marks are the means around their 10% and 90% points. Its count includes its share of the bonds, so a formally empty shell has one too.", "What a shell has below the lowest energy that is counted, as in the 2s bands of N, O and F, is left out, so its count can be short.", "Energies are from the valence-band top, and states are counted down to −12 eV. A shell may have gaps between its marks, so its centre is a mean and needn't be a level. Weight in a distant band can pull a mark far out, and the centre too.", "The U lowers the filled states of the shell that it acts on and raises the empty ones, so these figures depend on its size.", "The shares of the highest filled and the lowest empty state are means over any states that are degenerate with them. Those within 0.3 eV can differ, since a flatter band nearby can outweigh that state.", "The rest of the states lies in shells that aren't named, such as most elements' outer s, or in no orbital, as between the atoms. Most metals' empty p shells aren't projected on, so their neighbours' counts and shares take in part of that weight.", "The empty d shell of Ca is projected on for the shares, and not for the counts.", "The d shell of Ca is wide enough to take in part of the neighbours' states, so its weight in the filled states can be too high.", "These states are calculated without spin–orbit coupling, which would split Os 5d.", "The remaining notes are on the crystal's structure and ground state.", "The magnetic orders were compared without spin–orbit coupling, which is strong on Os, and can change which is lowest.", "r²SCAN+U can choose the wrong magnetic order, or give one to a crystal that really has none."], "caution": "The crystal's structure or ground state is in some doubt; see the notes after the results.", "structure": {"cell": {"a": 5.011, "c": 4.973}, "sites": [["Ca", "1a", 0, 0, 0], ["Co", "1d", "1/3", "2/3", 0.5], ["Os", "1f", "2/3", "1/3", 0.5], ["O", "6l", -0.0002, 0.3776, 0.7084]], "relaxed_in": "r²SCAN+U (U = 2.3 eV on Co)", "starting_structure": "a calculated one from the Alexandria database"}, "values": {"filled_shells": {"Co 3d": {"electrons_per_atom": 7.1, "centre_eV": -2.98, "lower_mark_eV": -6.0, "upper_mark_eV": -1.2}, "Os 5d": {"electrons_per_atom": 4.8, "centre_eV": -6.1, "lower_mark_eV": -7.4, "upper_mark_eV": -1.4}, "O 2p": {"electrons_per_atom": 4.9, "centre_eV": -3.99, "lower_mark_eV": -7.0, "upper_mark_eV": -1.7}}, "shares_within_0.3_eV_of_the_valence_band_top_percent": {"O 2p": 49, "Os 5d": 41, "Co 3d": 5, "Ca 3d": 2, "the rest": 3}, "shares_within_0.3_eV_of_the_conduction_band_bottom_percent": {"Os 5d": 45, "O 2p": 44, "Co 3d": 5, "Ca 3d": 2, "the rest": 4}, "shares_of_the_highest_filled_state_percent": {"O 2p": 54, "Os 5d": 38, "Co 3d": 5, "Ca 3d": 1, "the rest": 2}, "shares_of_the_lowest_empty_state_percent": {"Os 5d": 47, "O 2p": 41, "Co 3d": 4, "Ca 3d": 3, "the rest": 5}}, "ground_state": {"method": "r²SCAN+U", "program": "our DFT code", "energy_above_hull_meV_per_atom": 30, "magnetic_order": "antiferromagnetic"}, "notes_on_the_results": {"notes": ["The remaining notes are on the crystal's structure and ground state.", "The crystal has moments on Os, which has no U, and in our tests on such compounds the gap in r²SCAN+U was typically a third of HSE06's."]}, "run_times": {"this_property": ["Our DFT code, r²SCAN+U single point with density of states, 2 runs (18 atoms, 175 k-points, 1,053-point k-mesh for the density of states, spin-polarised): 3.1 to 3.9 min each on 16 vCPUs (Intel Xeon).", "Of these, the runs added for the analysis of the shells (methods run: r²SCAN+U) used 49 vCPU-minutes.", "Of these, the runs added for the analysis of the band edges (methods run: r²SCAN+U) used 62 vCPU-minutes.", "A calculation may also rest on runs that weren't added for it."]}}